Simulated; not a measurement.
{"formula": "Pd2Al3", "space_group": "P-3m1", "property": "surface energy and work function", "of": {"face": "(0 0 0 1)", "termination": "Al, with Pd at 1.02 Å beneath it as cut"}, "method": {"name": "r²SCAN on a slab", "program": "dft", "known_error": "In our r²SCAN tests, work functions were 0.2 eV too low on average and up to 0.7 (37 faces of 16 crystals), and five elements' mean surface energies within 21% of measurement; compounds' are untested."}, "notes": ["The surface stress is rough: in our test on one face of a metal, it went from 0.8 to 1.9 N/m with the mesh and the thickness.", "The cut breaks 19.4 Al–Al (2.86 Å) and 13.0 Pd–Al (2.52 Å) bonds per nm², for the two new faces together.", "The slab is bare and stoichiometric. A learned potential (PET-OMat) chose its cut and starting positions, from which r²SCAN relaxed it. A reconstruction may have been missed, and no other thickness was tried."], "values": {"surface_energy_J_per_m2": 1.6, "work_function_eV": 4.38, "tensile_surface_stress_averaged_over_directions_N_per_m": 1.7, "outer_atoms_move_out_from_slab_middle_A": {"Al": -0.09}}, "structure": {"cell": {"a": 4.223, "c": 5.149}, "sites": [["Pd", "2d", "1/3", "2/3", 0.1568], ["Al", "1a", 0, 0, 0], ["Al", "2d", "1/3", "2/3", 0.6459]], "relaxed_in": "r²SCAN", "starting_structure": "a calculated one from the Materials Project", "slab": {"atoms": 15, "thickness_A": 15.4, "surface_cell": {"a": 4.22, "b": 4.22, "gamma": 120.0}}}, "ground_state": {"method": "r²SCAN", "program": "dft", "energy_above_hull_meV_per_atom": 0, "magnetic_order": "none"}, "run_times": {"this_property": ["The learned potential PET-OMat, first guess at the structure, which DFT may not use (5 atoms): 7 s on 4 vCPUs (Intel Xeon).", "The learned potential PET-OMat, screening and relaxations of candidate slabs, 3 runs (at most 112 atoms): from 26 s (1 face) to 3.2 min (12 faces) on 16 vCPUs (AMD EPYC), summing to 4.2 min.", "r²SCAN relaxation in a fixed cell, 4 runs (cell with vacuum): from 13 s (15 atoms, 81 k-points, 5 steps) to 3.9 min (40 atoms, 36 k-points, 5 steps) on 16 vCPUs, summing to 6.8 min.", "r²SCAN single point, 4 runs: from 21 s (25 atoms, 169 k-points, cell with vacuum) to 39 s (20 atoms, 143 k-points, cell with vacuum) on 16 vCPUs, summing to 2.2 min.", "r²SCAN single point, 4 runs: from 14 s (15 atoms, 169 k-points, cell with vacuum) to 2.2 min (5 atoms, 3,718 k-points) on 4 vCPUs, summing to 3.5 min.", "Together these used 3.8 vCPU-hours.", "These runs were for 4 cuts of its faces together."]}}